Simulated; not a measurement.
{"formula": "LaYSbO2", "space_group": "I4mm", "property": "relaxed structure and formation energy", "method": {"name": "r²SCAN", "program": "dft", "known_error": "On oxides and halides in our tests, it missed measured formation enthalpies by 0.07 eV per atom and volumes by 1% on average. Its competing phases and elements may have used any of our builds. Put on one zero, their energies agreed within 0.13 meV per atom in nine of ten, but about one magnetic run in fifty ended in another state."}, "notes": ["A learned potential took the relaxation's first steps, and DFT finished it. No distortion of lower symmetry was looked for, except any that an order of spins or orbitals brings, so the crystal may be unstable against one.", "The values with spin–orbit coupling rest on a further run, with no atom moved. All the others leave it out.", "The hull is built from a list of measured and predicted phases of these elements, in the same method. Most of those were relaxed by a learned potential and then loosely by DFT, which in a few left the potential's cell as it was.", "In our tests the cohesive energies of 22 transition metals missed by 0.4 eV per atom on average, and a compound carries its elements' errors in proportion.", "The states at the Fermi level are averaged over about 0.1 eV.", "Our list of phases has no other structure of this formula, so none was compared."], "values": {"formation_energy_eV_per_atom": -2.943, "energy_above_hull_meV_per_atom": 44, "cohesive_energy_eV_per_atom": 6.2, "band_gap_eV": 0.0, "states_at_fermi_level_per_eV_per_atom": 0.15, "unenhanced_sommerfeld_coefficient_mJ_per_K2_per_mol_of_atoms": 0.36, "density_g_per_cm3": 5.95, "volume_Å3_per_atom": 21.29, "magnetic_order": "none", "formation_energy_with_spin_orbit_eV_per_atom": -2.947, "band_gap_with_spin_orbit_eV": 0.0, "states_at_fermi_level_with_spin_orbit_per_eV_per_atom": 0.15, "dimensions_of_bonding": 3, "is_polar": true, "nearest_neighbours_Å": {"Y–O": 2.24, "La–O": 2.35, "Y–Sb": 3.55}, "neighbours": {"La": "4 O at 2.35 Å, 4 Sb at 3.62 Å, 4 Y at 3.64 Å and 4 La at 3.94 Å", "Y": "4 O at 2.24 Å, 4 Sb at 3.55 Å and 4 La at 3.64 Å", "Sb": "4 Y at 3.55 Å and 4 La at 3.62 Å", "O": "2 Y at 2.24 Å and 2 La at 2.35 Å"}, "shortest_distances_of_other_pairs_Å": {"Y–Y": 3.94, "Sb–Sb": 3.94}, "lowest_mixture_of_other_formulas": [{"formula": "Y2O3", "space_group": "Ia-3", "share_of_atoms": 0.5, "formation_energy_eV_per_atom": -3.871, "structure_is_from": "the Materials Project"}, {"formula": "La2SbO2", "space_group": "Cmce", "share_of_atoms": 0.25, "formation_energy_eV_per_atom": -2.971, "structure_is_from": "our own calculations"}, {"formula": "LaSb", "space_group": "Fm-3m", "share_of_atoms": 0.133, "formation_energy_eV_per_atom": -1.534, "structure_is_from": "the Materials Project"}, {"formula": "La2Sb5", "space_group": "P2_1/m", "share_of_atoms": 0.117, "formation_energy_eV_per_atom": -0.896, "structure_is_by_analogy": true}], "energy_above_that_mixture_meV_per_atom": 44}, "structure": {"cell": {"a": 3.942, "c": 13.707}, "sites": [["La", "2a", 0, 0, 0], ["Y", "2a", 0, 0, 0.3288], ["Sb", "2a", 0, 0, 0.6688], ["O", "4b", 0, 0.5, 0.4066]], "relaxed_in": "r²SCAN", "before_relaxation": {"source": "a calculated one from the Open Quantum Materials Database", "space_group": "I4mm", "cell": {"a": 3.932, "c": 13.56}, "sites": [["La", "2a", 0, 0, 0], ["Y", "2a", 0, 0, 0.3254], ["Sb", "2a", 0, 0, 0.6673], ["O", "4b", 0, 0.5, 0.4062]]}}, "notes_on_the_results": {"notes": ["Through its 4 O, La shares edges with 4 Y, and corners with 4 La (La–O–La 114°). Through its 4 O, Y shares edges with 4 La, and corners with 4 Y (Y–O–Y 123°). That count leaves out Sb.", "The formation energy is relative to double hcp La, hcp Y (ferromagnetic in r²SCAN, unlike the real metal; the moments lower that metal by about 40 meV per Y atom), rhombohedral Sb and O₂ molecules.", "No lower state came from starting with parallel spins. The first, coarse run had moments, which died in the relaxation."]}, "run_times": {"relaxation_and_ground_state": ["The learned potential PET-MAD, first guess at the structure, which DFT may not use (5 atoms): 15 s on 4 vCPUs (AMD EPYC).", "r²SCAN single point, 5 runs (5 atoms): from 7 s (400 k-points, light settings) to 11 s (100 k-points, spin-polarised) on 4 vCPUs (AMD EPYC), summing to 44 s.", "r²SCAN relaxation, 2 runs (5 atoms, 400 k-points, spin-polarised, 6 steps): 26 s each on 4 vCPUs (AMD EPYC).", "r²SCAN single point with band energies (5 atoms, 400 k-points, bands at 184 k-points): 19 s on 4 vCPUs (AMD EPYC).", "r²SCAN single point with density of states (5 atoms, 243 k-points, 1,944-point k-mesh for the density of states): 7 s on 4 vCPUs (AMD EPYC).", "r²SCAN+SOC single point with density of states (5 atoms, 243 k-points, 1,944-point k-mesh for the density of states): 16 s on 16 vCPUs (AMD EPYC).", "Together these used 13 vCPU-minutes."]}}